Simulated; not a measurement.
{"formula": "GeAt4O12", "space_group": "P-1", "property": "point defect", "of": {"defect": "Ni on At's site", "site": ["At", "2i", 0.0113, 0.7181, 0.3345]}, "method": {"name": "r²SCAN supercell at one k-point, searched from several starting structures in PBEsol, relaxed in VASP, given its energies by single points in our DFT code, corrected for its size, and set against HSE06's band edges", "program": "VASP 6.6.1 for the supercells' structures, with our DFT code for their energies, our DFT code for the band edges and the permittivity, and pydefect 0.10.1 for the correction", "known_error": "Twenty-nine levels of Ti to Cu, nearly all in tetrahedral semiconductors, were 0.2 eV from measured ones on average, but both in gaps of over 3.5 eV were 0.8 too high; formation energies were 0.5 eV off for Schottky and Frenkel pairs, nearly all in halides, and a like calculation of neutral oxygen vacancies was 0.8 eV off. All those tests but the oxygen vacancies' had VASP's energies for the supercells, and not our DFT code's. The cells weren't relaxed again in our DFT code, which would usually change the energies only slightly. A capture's relaxation and emission peak are more sensitive to that."}, "notes": ["The remaining notes are on the crystal's structure and ground state.", "Nearly all the compounds of At from which the hull is built are copies of like elements' compounds, so a missing competing phase is likelier than usual.", "Spin–orbit coupling, left out unless a result names it, is strong in At. In our r²SCAN tests it raised four astatides' formation energies by 0.2 eV per At atom, lowered KAtF₄'s by as much, and narrowed the astatides' gaps by up to 0.9 eV.", "The gap in r²SCAN is typically 20 to 30% too narrow, by our tests.", "With spin–orbit coupling a gap in r²SCAN is usually too narrow, so it needn't be nearer the real one than the gap without."], "caution": "Some of these results are doubtful; see the notes after them.", "structure": {"cell": {"a": 5.065, "b": 6.019, "c": 8.132, "alpha": 88.39, "beta": 87.1, "gamma": 89.83}, "sites": [["Ge", "1a", 0, 0, 0], ["At", "2i", 0.0113, 0.7181, 0.3345], ["At", "2i", 0.4894, 0.7794, 0.728], ["O", "2i", 0.1593, 0.2391, 0.8773], ["O", "2i", 0.1894, 0.0426, 0.1934], ["O", "2i", 0.179, 0.5712, 0.6087], ["O", "2i", 0.2694, 0.1092, 0.5484], ["O", "2i", 0.2723, 0.8001, 0.9319], ["O", "2i", 0.3437, 0.4954, 0.2167]], "relaxed_in": "r²SCAN", "starting_structure": "a guess, made by putting other elements into another crystal's structure, with its cell estimated from like compounds, by learned potentials and a fit to DFT's volumes"}, "values": {"host_band_gap_eV": 3.3, "stable_charges": [1, 0, -2, -3, -4], "transition_levels": [{"charges": "+1/0", "above_valence_band_eV": 0.89, "below_conduction_band_eV": 2.42}, {"charges": "0/-2", "above_valence_band_eV": 1.5, "below_conduction_band_eV": 1.81}, {"charges": "-2/-3", "above_valence_band_eV": 1.94, "below_conduction_band_eV": 1.36}, {"charges": "-3/-4", "above_valence_band_eV": null, "below_conduction_band_eV": null}], "formation_energy_with_fermi_level_at_valence_band_top_eV": {"+1": 2.14, "0": 3.03, "-1": 4.74, "-2": 6.02, "-3": 7.97, "-4": null}, "formation_energy_with_fermi_level_in_mid_gap_eV": 2.72, "growth_for_these_energies": {"chemical_potentials_from_elements_at_0_K_eV": {"Ni": -2.26, "At": 0.0}, "in_equilibrium_with": ["the phases into which the crystal would decompose, in its place", "elemental At", "solid At₂O₅ (structure by analogy)", "solid NiAt₂O₆ (structure by analogy)"]}, "unpaired_electrons": {"+1": 2, "0": 1, "-2": 3, "-3": 2, "-4": null}, "capture_of_a_carrier": {"charge_before": -3, "captures": "hole", "zero_phonon_line_eV": 1.94, "relaxation_energy_eV": null, "mean_phonon_energy_meV": null, "huang_rhys_factor": null, "classical_barrier_to_nonradiative_capture_eV": null, "emission_peak_if_radiative_eV": null, "emission_width_at_300_K_eV": null}}, "ground_state": {"method": "r²SCAN", "program": "our DFT code", "energy_above_hull_meV_per_atom": 58, "magnetic_order": "none"}, "notes_on_the_results": {"notes": ["Charges from +3 to −4 were calculated, in a supercell of 68 atoms whose images lie 10.1 Å apart. There, at one mean-value k-point, away from Γ, VASP relaxed 44 defect structures with PBEsol, and then, with r²SCAN, the best at each charge that the defect held. A relaxation stops, often at its first step in the second functional, once it is predicted to gain under 4 meV more in the first or 8 meV in the second, and that gain is counted. One that runs out of steps may have up to 50 meV left. The size correction (after Kumagai and Oba) uses a static permittivity of 14 to 34 by axis. Of two sites it is on the one that is lowest at a charge of −3, by 0.49 eV in PBEsol. Its other charges were started only there, and on another site its levels may differ.", "Aligned by the mean electrostatic potential, HSE06's valence-band top lies 0.57 eV below r²SCAN's, and its conduction-band bottom 0.25 eV above r²SCAN's, whose gap is 2.48 eV with the supercell's settings. These values leave out spin–orbit coupling, which narrows the ground state's gap by 0.44 eV. Unless it is said below, a deep level stays put while those edges move, so its depth changes by that edge's shift.", "The formation energies and levels are from single points in our DFT code with r²SCAN, at the same k-point, on the structures that VASP relaxed: the perfect cell's and the defect's at charges of +1, 0, −1, −2, −3 and −4. The elements' energies are our DFT code's too, as the chemical potentials are. The structures, the spins, the orbitals that decide which states count and the relaxation that follows a capture are VASP's. So are r²SCAN's own gap and band edges above, and the energy by which the perfect crystal traps a carrier, which therefore compares only roughly with the energies here. Any other structure's energy is VASP's, plus the two codes' difference at the nearest of those charges.", "The level (0/−2) takes more than one electron at once (negative U), and there the charge −1 lies 0.22 eV higher.", "At a charge of −3, with two unpaired electrons and 85% of the atoms' spin on one Ni, it has 5 O at 1.97 to 2.59 Å, where At had 5 O at 1.98 to 2.39 Å, and lies 0.3 Å off the site. At a charge of −2, with three unpaired electrons and 65% of the atoms' spin on one Ni, it has 5 O at 1.80 to 2.30 Å, where At had 5 O at 1.98 to 2.39 Å, and lies 0.3 Å off the site. At a charge of −4, with one unpaired electron and 59% of the atoms' spin on one Ni, it has 5 O at 1.97 to 2.42 Å, where At had 5 O at 1.98 to 2.39 Å, and lies 0.3 Å off the site, and 2 O atoms have moved 0.5 to 0.7 Å towards the defect's site. At a charge of 0, with one unpaired electron and 71% of the atoms' spin on one Ni, it has 5 O at 1.85 to 2.06 Å, where At had 5 O at 1.98 to 2.39 Å (of which 1 O is now 2.69 Å away), and lies 0.6 Å off the site, and one O atom has moved 1.2 Å off its site, and two O have formed a bond of 1.41 Å. At a charge of +1, with two unpaired electrons and 68% of the atoms' spin on one Ni and one O, it has 5 O at 1.82 to 1.95 Å, where At had 5 O at 1.98 to 2.39 Å (of which 1 O is now 3.01 Å away), and lies 0.7 Å off the site, and one O atom has moved 1.0 Å off its site, and two O have formed a bond of 1.30 Å.", "By these energies the crystal can't form from O₂ at 1000 K and 1 bar (−1.10 eV for O), so, of the growths that its competing phases allow, the one that needs the least of that gas is taken, whether or not it is the best. These energies put the crystal 58 meV per atom above its competing phases of other formulas, so it is taken as level with them, which narrows the chemical potentials' range or fixes them.", "At a charge of −3 the defect can capture a hole from the valence-band top, which frees 1.94 eV. The energy that the atoms then give to phonons is uncertain, since before they move the captured carrier may lie partly in a band, so it isn't given, and nor is what follows from it. Any error in HSE06's gap passes into these energies. Transitions within Ni's own d or f shells weren't calculated. The hole is taken from its band's edge, though by this method it first traps itself in this crystal, by 0.17 eV, which would lower the zero-phonon line by as much.", "Where Ni has a partly filled d or f shell, its levels are less sure, since r²SCAN misplaces such a shell. The spin isn't settled, since with three unpaired electrons the charge of −4 lies only about 0.01 eV higher than with one.", "With the Fermi level near enough to the conduction-band bottom its energy may be below zero, and if so it would form until it had pushed the Fermi level back. No growth is in equilibrium with so unstable a crystal. Its own atoms' chemical potentials are on average 0.06 eV higher than those that are used, and one element's may be many times that, which would shift the formation energies, but not the levels.", "The size correction reaches 1.6 eV, so the energy at a charge of −4 is less sure. By this method, the last electron at a charge of −4 is bound hardly more deeply, if at all, than one that traps itself in the perfect crystal, which gains 0.60 eV with its self-interaction avoided. So it may belong or pass to the host, and that charge may not be stable. Only the nearest neighbours are listed, so longer bonds may be left out. HSE06 often makes so wide a gap too narrow, by a few tenths of an eV or, in the widest, by over 2 eV, so levels may lie further from one edge or both than is given, and one just inside the true gap may be missed. The edges' error also passes into the formation energies of charged states, and of those with a shallow or localised carrier.", "At one or more charges, the potentials at the distant atoms, on which the correction for the supercell's size is aligned, disagree among themselves. So that correction is unusually uncertain there, and the values that it's likeliest to spoil aren't given."]}, "run_times": {"this_property": ["Our DFT code, r²SCAN single point, 8 runs: from 19 s (17 atoms, 40 k-points) to 9.7 min (68 atoms, 1 k-point, spin-polarised, charged cell) on 4 vCPUs (Intel Xeon), summing to 29 min.", "Our DFT code, HSE06 single point with band energies (17 atoms, 40 k-points, bands at 2 k-points): 2.3 min on 16 vCPUs (Intel Xeon).", "Our DFT code, r²SCAN single point with band energies (17 atoms, 80 k-points, bands at 4 k-points): 17 s on 16 vCPUs (Intel Xeon).", "Our DFT code, r²SCAN DFPT Γ-point phonons, permittivity and Born charges with their ground state (17 atoms, 72 k-points, 384-point k-mesh for the field's response in a reduced basis): 45 min on 16 vCPUs (Intel Xeon).", "pydefect, finite-size charge corrections, 52 runs: 1 to 3 s each on 4 vCPUs, summing to 2.1 min.", "Its runs, timed or not, include those on the perfect crystal, and any on an element, but not those behind its hull of competing phases."]}}